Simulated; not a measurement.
{"material": "amorphous Ta₆₃Ga₃₇ oxide", "nominal_atomic_percent": {"Ga": 11.82, "O": 68.05, "Ta": 20.13}, "how_its_cells_were_made": "The learned potential PET-MAD-S 1.6 cooled 6 melts of about 100 atoms (starting temperature 3900 to 4400 K) at 85 to 97 K/ps, with its pressure corrected to DFT's, to 45% of their starting temperature, and then to 300 K in a few ps. VASP, in r²SCAN+rVV10 without spin, then relaxed each glass's atoms and volume at 0 K. Springs kept the hot anions from pairing. So fast a quench leaves more disorder than a real glass has, and the composition may really crystallise or unmix.", "cell": "Number 1 of 6. One cell's values scatter about the glass's.", "atoms_in_the_cell": {"Ga": 12, "O": 68, "Ta": 20}, "structure": {"method": "A learned potential's quench, last relaxed in r²SCAN+rVV10 by our DFT code.", "cubic_cell_side_angstrom": 11.024, "positions_angstrom": {"Ga": [[5.72, 9.03, 4.55], [2.25, 0.35, 2.0], [8.31, 4.89, 4.82], [6.95, 0.39, 3.54], [7.49, 6.63, 7.46], [4.3, 6.91, 8.0], [7.9, 10.2, 6.7], [6.13, 9.08, 1.28], [5.45, 4.96, 9.66], [10.6, 3.32, 6.46], [6.53, 3.31, 1.72], [9.37, 7.98, 5.7]], "O": [[10.64, 1.02, 4.62], [6.16, 2.26, 7.38], [4.62, 2.12, 4.15], [9.23, 8.32, 3.89], [9.26, 3.61, 9.76], [9.32, 0.32, 0.55], [5.86, 9.93, 2.91], [2.58, 9.22, 8.77], [4.6, 8.86, 0.29], [2.75, 6.6, 7.11], [6.49, 5.63, 0.02], [8.66, 6.16, 6.07], [4.17, 0.37, 7.25], [6.53, 1.45, 2.02], [0.47, 11.02, 1.99], [7.27, 7.69, 1.76], [8.44, 6.31, 8.98], [3.98, 6.5, 9.83], [9.79, 9.41, 9.76], [7.53, 1.61, 10.4], [5.97, 7.23, 4.39], [11.02, 6.42, 2.94], [1.77, 8.34, 0.1], [8.15, 5.81, 3.21], [9.76, 2.24, 2.16], [9.99, 8.73, 1.51], [8.15, 3.69, 0.94], [4.01, 9.17, 5.25], [5.27, 2.98, 0.39], [9.69, 10.02, 6.15], [0.45, 7.43, 8.84], [2.29, 7.1, 3.94], [0.49, 9.65, 4.3], [2.47, 5.9, 1.22], [7.66, 0.16, 8.23], [3.9, 2.96, 6.37], [6.72, 10.35, 5.3], [7.22, 1.82, 4.71], [6.62, 4.42, 5.39], [0.07, 7.33, 5.97], [4.59, 7.02, 1.95], [0.64, 4.05, 2.49], [0.27, 4.72, 7.45], [5.86, 4.54, 2.81], [2.95, 4.35, 3.84], [9.39, 6.13, 0.62], [8.61, 10.88, 3.1], [1.81, 9.46, 6.26], [2.29, 1.93, 8.7], [8.86, 3.02, 7.13], [4.98, 8.57, 7.65], [7.9, 8.36, 6.9], [9.58, 1.23, 9.26], [1.14, 10.94, 10.44], [0.11, 1.64, 7.18], [0.23, 2.36, 10.76], [6.97, 3.93, 9.19], [0.5, 10.53, 8.11], [9.7, 3.7, 4.69], [2.79, 9.77, 2.84], [2.11, 0.86, 5.52], [3.77, 0.65, 1.04], [6.79, 10.32, 0.05], [4.19, 3.85, 9.01], [5.84, 5.95, 7.96], [1.89, 1.86, 3.11], [1.05, 3.31, 5.2], [4.98, 1.14, 9.53]], "Ta": [[10.18, 10.04, 2.87], [1.8, 5.47, 2.88], [4.09, 2.2, 8.22], [0.89, 6.44, 7.34], [8.28, 5.18, 10.43], [0.41, 11.01, 6.11], [6.16, 6.39, 2.74], [2.27, 8.89, 4.35], [3.43, 7.42, 0.35], [5.87, 2.76, 5.5], [9.43, 7.05, 2.3], [7.84, 2.4, 8.51], [9.39, 2.24, 0.26], [0.82, 9.19, 9.65], [8.43, 10.67, 10.05], [5.41, 1.13, 0.34], [0.59, 1.26, 9.21], [10.91, 2.61, 3.54], [2.79, 2.51, 4.72], [3.56, 9.7, 7.22]]}}, "density": {"method": "The volume that VASP's r²SCAN+rVV10 gave after the learned potential's quench.", "known_error": "It was 4% from the measured density (root mean square) in 45 oxide glasses and dense films.", "g_per_cm3": 6.87}, "thermal_conductivity": {"method": "Calculated by the harmonic theory of Allen and Feldman, in r²SCAN+rVV10 without spin, by our plane-wave PAW DFT code. That relaxed the cell's atoms again at its volume, to 0.003 eV/Å, and found its force constants by perturbation theory, at 500 eV and Γ. They were interpolated to 4×4×4 wavevectors, with the long-ranged forces of the Born charges. A mode's diffusivity sums its couplings to the others by the heat flux, and we gave that sum's delta function a Gaussian's standard deviation of 1.1 meV, which is four spacings of the lower half of the modes. The modes have Bose–Einstein statistics, and the structure is frozen at every temperature. Anharmonicity, the long free paths of sound waves, any electrons' heat and a film's interfaces are left out.", "known_error": "It usually reads low, and it failed its check on films. For about 55 bulk oxide glasses at room temperature, it gave a median 0.8 of the measured value, and 0.65 to 1.1 for eight in ten. About a quarter of those were measured as diffusivities, which we multiplied by our own heat capacities. For 19 oxide and nitride films the median was 0.8 too, but that range was 0.5 to 1.6, and it predicted the changes between one laboratory's films no better than assuming none. In–Zn and In–Ga–Zn oxides read 0.45 to 0.75, and no oxide of Hf or Zr could be checked. Other temperatures are nearly unchecked, and the cold values can be much lower still, as Si₃N₄'s was at 100 K.", "at_300_k_w_per_m_k": 0.629, "along_x_y_and_z_at_300_k_w_per_m_k": [0.638, 0.659, 0.589], "by_temperature_w_per_m_k": {"100 K": 0.332, "150 K": 0.442, "200 K": 0.522, "250 K": 0.583, "300 K": 0.629, "400 K": 0.691, "500 K": 0.728, "600 K": 0.751}}, "dielectric_response": {"method": "Perturbation theory in r²SCAN+rVV10 by our DFT code, on a shifted 2×2×2 mesh, with the ions' part from the harmonic modes at Γ. One soft mode can dominate that part in a cell.", "known_error": "These weren't themselves checked against measurements. In 356 oxide cells both constants were a median 2% above those of a method in VASP, whose static constant erred by about 25% against measured oxides. That one was 1.6 to 1.8 times too high for five of nine films with much La or Zr, and only 0.4 to 0.6 of the four highest measured constants, those of Nb₂O₅, SrTa₂O₆, LaLuO₃ and a bismuth borate.", "electronic_dielectric_constant": 3.93, "static_dielectric_constant": 14.2, "mean_born_charges_e": {"Ga": 3.3, "O": -2.26, "Ta": 5.7}}, "run_times": ["r²SCAN+rVV10 relaxation, perturbation theory with a field and Allen–Feldman sums in our DFT code (100 atoms): 650 s on 16 vCPUs (AMD EPYC)."]}